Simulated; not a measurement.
{"formula": "Cs2PbPdCl6", "space_group": "Fm-3m", "property": "magnetic ground state among collinear orders", "method": {"name": "r²SCAN+rVV10", "program": "dft", "known_error": "On insulators without a U in our tests, it told rightly whether a magnet has a net moment or is an antiferromagnet in 124 of 135, missed measured ordered moments by 0.4 μB on average, and gave an order to 9 of 22 that really have none. Its competing phases and elements may have used any of our builds. Put on one zero, their energies agreed within 0.13 meV per atom in nine of ten, but about one magnetic run in fifty ended in another state."}, "notes": ["The moments are spins alone, and a site's is that within a sphere whose radius is about 0.4 of its atom's shortest bond.", "The values with spin–orbit coupling rest on a further run, with no atom moved and the spins started along c. All the others leave it out.", "Without a U, the gap in r²SCAN+rVV10 of a compound with moments on an open d shell can be several times too narrow."], "caution": "Some of these results are doubtful; see the notes after them.", "structure": {"cell": {"a": 10.586}, "sites": [["Cs", "8c", 0.25, 0.25, 0.25], ["Pb", "4a", 0, 0, 0], ["Pd", "4b", 0.5, 0.5, 0.5], ["Cl", "24e", 0.2636, 0, 0]], "relaxed_in": "r²SCAN+rVV10", "starting_structure": "a calculated one from the Open Quantum Materials Database"}, "values": {"magnetic_order": "antiferromagnetic", "kind_of_order_is_decided_in_this_method": true, "net_moment_μB_per_formula_unit": 0.0, "site_moments_μB": {"Pd": [1.09, -1.09], "Cl": [0.07, -0.07]}, "with_spin_orbit": {"sizes_of_spin_moments_μB": {"Pd": 1.07}}, "without_it_on_the_same_k_points": {"sizes_of_spin_moments_μB": {"Pd": 1.1}}, "list_of_orders": [{"order": "the ground state's order (spins opposed in half of the Pd–Pd pairs at 7.51 Å)", "energy_meV_per_magnetic_atom": -119}, {"order": "spins opposed in 2/3 of the Pd–Pd pairs at 7.51 Å", "energy_meV_per_magnetic_atom": -30}, {"order": "parallel spins", "energy_meV_per_magnetic_atom": 0}, {"order": "no moments", "energy_meV_per_magnetic_atom": 244}]}, "ground_state": {"method": "r²SCAN+rVV10", "program": "dft", "energy_above_hull_meV_per_atom": 24}, "notes_on_the_results": {"notes": ["By their coarse meshes of k-points, the list's energies can be several meV off.", "Spins are opposed in half of the Pd–Pd pairs at 7.49 Å and in all at 10.59 Å. The spins form alternating (111) layers, 6.1 Å apart. With its spins parallel, the net moment is 1.95 μB per formula unit, which counts the spin outside the spheres too.", "This is the lowest state found from four collinear starts. The list's distances and energies, per Pd, are from rougher runs with fewer k-points, on the structure relaxed from parallel spins. With the two compared states relaxed and with the full k-points, this state lies 125 meV per Pd below parallel spins. In the list, the states at −30, 0 and +244 are metals."]}}